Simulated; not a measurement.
{"formula": "Zn3In2Cl8", "space_group": "C2/m", "property": "relaxed structure and formation energy", "method": {"name": "r²SCAN+rVV10", "program": "dft", "known_error": "On layered crystals in our tests, it missed measured formation enthalpies by 0.08 eV per atom and volumes by 1.9% on average. Its competing phases and elements may have used any of our builds. Put on one zero, their energies agreed within 0.13 meV per atom in nine of ten, but about one magnetic run in fifty ended in another state."}, "notes": ["A learned potential took the relaxation's first steps, and DFT finished it. No distortion of lower symmetry was looked for, except any that an order of spins or orbitals brings, so the crystal may be unstable against one.", "The hull is built from a list of measured and predicted phases of these elements, in the same method. Most of those were relaxed by a learned potential and then loosely by DFT, which in a few left the potential's cell as it was.", "A label such as Zn1 counts that element's sites, in the structure's order.", "The formation energy is relative to hcp Zn, fcc In and Cl₂ molecules.", "Our list of phases has no other structure of this formula, so none was compared.", "The gap of a halide in r²SCAN+rVV10 is typically 25 to 35% too narrow, by our tests."], "structure": {"cell": {"a": 14.971, "b": 8.85, "c": 5.897, "beta": 112.94}, "sites": [["Zn", "2a", 0, 0, 0], ["Zn", "4h", 0, 0.3209, 0.5], ["In", "4i", 0.2526, 0, 0.6255], ["Cl", "4i", 0.1337, 0, 0.9058], ["Cl", "4i", 0.4, 0, 0.2284], ["Cl", "8j", 0.0873, 0.2084, 0.3171]], "relaxed_in": "r²SCAN+rVV10", "before_relaxation": {"source": "a calculated one from the Alexandria database", "space_group": "C2/m", "cell": {"a": 15.077, "b": 9.299, "c": 6.219, "beta": 112.43}, "sites": [["Zn", "2a", 0, 0, 0], ["Zn", "4h", 0, 0.3268, 0.5], ["In", "4i", 0.2457, 0, 0.6302], ["Cl", "4i", 0.1358, 0, 0.9377], ["Cl", "4i", 0.4016, 0, 0.2422], ["Cl", "8j", 0.0882, 0.2089, 0.3335]]}}, "values": {"formation_energy_eV_per_atom": -1.24, "energy_above_hull_meV_per_atom": 57, "cohesive_energy_eV_per_atom": 2.84, "band_gap_eV": 3.65, "gap_is_direct": false, "least_direct_gap_eV": 3.7, "density_g_per_cm3": 3.27, "volume_Å3_per_atom": 27.67, "magnetic_order": "none", "dimensions_of_bonding": 2, "is_polar": false, "nearest_neighbours_Å": {"Zn–Cl": 2.23, "In–Cl": 2.86}, "neighbours": {"Zn1": "6 Cl (2 at 2.28 and 4 at 2.59 Å, the nearest two 180° apart) [ZnCl₆ octahedron, uneven bonds, angles 86 to 94°]", "Zn2": "4 Cl (2 at 2.23 and 2 at 2.33 Å) [ZnCl₄ tetrahedron, angles 94 to 127°]", "In": "6 Cl at 2.86 to 3.45 Å [1 more Cl at 3.79 Å]", "Cl1": "1 Zn at 2.28 Å and 1 In at 2.86 Å (Zn–Cl–In 161°)", "Cl2": "2 Zn at 2.33 Å (86° apart) and 1 In at 3.38 Å", "Cl3": "2 Zn at 2.23 and 2.59 Å (116° apart) and 1 In at 3.05 Å"}, "shortest_distances_of_other_pairs_Å": {"Zn–Zn": 3.17}, "lowest_mixture_of_other_formulas": [{"formula": "ZnCl2", "space_group": "P4_2/nmc", "share_of_atoms": 0.692, "formation_energy_eV_per_atom": -1.424, "structure_is_from": "the Materials Project"}, {"formula": "In7Cl9", "space_group": "Pa-3", "share_of_atoms": 0.274, "formation_energy_eV_per_atom": -1.137, "structure_is_from": "the Materials Project"}, {"formula": "In", "share_of_atoms": 0.034}], "energy_above_that_mixture_meV_per_atom": 57}, "notes_on_the_results": {"notes": ["Through its 6 Cl, Zn1 shares edges with 2 In, and corners with 4 Zn (Zn–Cl–Zn 116°) and 6 In. Through its 4 Cl, Zn2 shares an edge with 1 Zn, and corners with 2 Zn (Zn–Cl–Zn 116°) and 6 In. Through its 6 Cl, In shares edges with 1 Zn and 2 In, and corners with 9 Zn.", "The strongest bonds, judged by their lengths, form layers, and the shortest contact between those is In–Cl at 3.38 Å.", "No moments survive from a start with parallel spins.", "The band gap is indirect, from a point near k = (1.04, 0, −0.26) to the zone-boundary point k = (1, 0, 0). At their nearest, the two edges' k-points lie 0.29 Å⁻¹ apart. The least direct gap lies at the zone-boundary point k = (1, 0, 0). Here k is in the reciprocal axes of the conventional cell."]}, "run_times": {"relaxation_and_ground_state": ["The learned potential PET-MAD, first guess at the structure, which DFT may not use (13 atoms): 12 s on 4 vCPUs (AMD EPYC).", "r²SCAN+rVV10 single point (13 atoms, 24 k-points, spin-polarised): 26 s on 4 vCPUs (Intel Xeon).", "r²SCAN+rVV10 relaxation, 2 runs (13 atoms): 18 s (24 k-points, 9 steps) and 21 s (128 k-points, 2 steps) on 16 vCPUs (Intel Xeon).", "r²SCAN+rVV10 single point with band energies (13 atoms, 24 k-points, bands at 77 k-points): 13 s on 16 vCPUs (Intel Xeon).", "r²SCAN+rVV10 single point with band energies, 2 runs (13 atoms, 24 k-points): 14 s (bands at 15 k-points) and 21 s (bands at 23 k-points) on 4 vCPUs (Intel Xeon).", "Together these used 19 vCPU-minutes."]}}